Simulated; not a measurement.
{"formula": "LiCoAsO4", "space_group": "Pnma", "property": "Bader charges", "method": {"name": "r²SCAN+U (U = 2.3 eV on Co), with Bader's analysis of the density", "program": "our DFT code", "known_error": "In our tests on over 100 crystals, our DFT code's and VASP's mean charges of an element differed by 0.01 e in the median, and by about 0.3 e at most, in perchlorates, where our DFT code's match a calculation with all the electrons."}, "notes": ["A Bader charge is not an oxidation state: in a salt it's usually smaller, and in an alloy it also counts how the atoms share the space.", "Our own script averages the atoms' charges, and gives any maximum of the density on a bond between two like atoms of a non-metal or metalloid to those atoms.", "The remaining notes are on the crystal's structure and ground state.", "In our tests on oxides, the gap in r²SCAN with a U missed measured ones by 0.5 eV on average, and was about as often too wide as too narrow.", "r²SCAN+U can choose the wrong magnetic order, or give one to a crystal that really has none."], "values": {"mean_charges_e": {"Li": 0.91, "Co": 1.46, "As": 2.77, "O": -1.28}, "mean_basin_volumes_Å3": {"Li": 3.1, "Co": 9.6, "As": 7.6, "O": 14.0}}, "structure": {"cell": {"a": 10.439, "b": 5.99, "c": 4.89}, "sites": [["Li", "4a", 0, 0, 0], ["Co", "4c", 0.2224, 0.25, 0.4888], ["As", "4c", 0.4053, 0.25, 0.932], ["O", "4c", 0.0534, 0.25, 0.71], ["O", "4c", 0.4044, 0.25, 0.2741], ["O", "8d", 0.1701, 0.5312, 0.2752]], "relaxed_in": "r²SCAN+U (U = 2.3 eV on Co)", "starting_structure": "a calculated one from the Materials Project"}, "ground_state": {"method": "r²SCAN+U", "program": "our DFT code", "energy_above_hull_meV_per_atom": 6, "magnetic_order": "antiferromagnetic"}, "run_times": {"this_property": ["Our DFT code, r²SCAN+U single point with Bader charges (28 atoms, 120 k-points, spin-polarised): 82 s on 16 vCPUs (AMD EPYC)."]}}